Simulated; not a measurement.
{"formula": "MgAg6Sn", "space_group": "P4/mmm", "property": "Bader charges", "method": {"name": "r²SCAN, with Bader's analysis of the density", "program": "our DFT code", "known_error": "In our tests on over 100 crystals, our DFT code's and VASP's mean charges of an element differed by 0.01 e in the median, and by about 0.3 e at most, in perchlorates, where our DFT code's match a calculation with all the electrons."}, "notes": ["A Bader charge is not an oxidation state: in a salt it's usually smaller, and in an alloy it also counts how the atoms share the space.", "Our own script averages the atoms' charges, and gives any maximum of the density on a bond between two like atoms of a non-metal or metalloid to those atoms.", "Electrons between the atoms, as in an electride, count as an atom's unless the density has a maximum there.", "The values leave out spin–orbit coupling.", "The remaining notes are on the crystal's structure and ground state.", "r²SCAN puts grey tin, the reference for Sn, about 0.1 eV per atom too far below white tin, the metal (against the real difference in Mehl et al., arXiv:2010.07168). So a metal's formation energy can be about 0.1 eV too high for each Sn atom, as our fit to measured intermetallics also finds, with a wide scatter. That changes its energy above the hull only where elemental Sn is a competing phase."], "values": {"mean_charges_e": {"Mg": 1.56, "Ag": -0.3, "Sn": 0.26}, "mean_basin_volumes_Å3": {"Mg": 6.3, "Ag": 19.7, "Sn": 20.2}}, "structure": {"cell": {"a": 5.86, "c": 4.218}, "sites": [["Mg", "1a", 0, 0, 0], ["Ag", "2f", 0, 0.5, 0], ["Ag", "4k", 0.2453, 0.2453, 0.5], ["Sn", "1c", 0.5, 0.5, 0]], "relaxed_in": "r²SCAN", "starting_structure": "a calculated one from the Alexandria database"}, "ground_state": {"method": "r²SCAN", "program": "our DFT code", "energy_above_hull_meV_per_atom": 27, "magnetic_order": "none"}, "run_times": {"this_property": ["Our DFT code, r²SCAN single point with Bader charges (8 atoms, 588 k-points): 23 s on 4 vCPUs (AMD EPYC)."]}}